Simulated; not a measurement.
{"property": "formation energy and charge levels of a defect in a 2D semiconductor or insulator", "host": "monolayer WS₂ (2H) under 2% biaxial compression", "formula": "WS2", "defect": "an adatom of H", "symbol": "H_ad", "series": ["Adatoms on monolayer WS₂ under 2% biaxial compression, with what is put in changing", "H_ad in monolayer WS₂, with the biaxial strain changing"], "method": "Plane-wave PAW DFT in our DFT code, on a free-standing monolayer that repeats only in its plane, with no symmetry and no vibrations. r²SCAN+rVV10 made 92 rough relaxations in a cell of 48 sites at one k-point, from different sites, remade bonds, random moves and net spins, and from the lowest neutral shapes among 120 relaxations in the learned potential PET-MAD and in another. r²SCAN+rVV10 relaxed the lowest few at each charge in the main cell of 108 sites at Γ, and HSE06, which has no dispersion here, relaxed the lowest few of those, and each charge's shape at the next. r²SCAN+rVV10 also tried HSE06's lowest. rev-vdW-DF2 relaxed only r²SCAN+rVV10's lowest, or failing that HSE06's. Each of these three functionals has its own lattice, which is strained and held. Forces were brought under 0.025 eV/Å. The charges from −2 to +2 were tried. The screened hybrid is a single point on HSE06's structure. It is r²SCAN with a share of exact exchange that follows the sheet's calculated screening, from 7% at short range to 100% at long range. Spin–orbit coupling is only in the values that name it, which are single points with any moment along the normal. Each listed charge's lowest state in the main cell was tested by our DFT code's search for lower electronic states. A charged cell is corrected to a lone defect by our own form of the dielectric-slab correction (after Komsa and others, Phys. Rev. X 4, 031044), with r²SCAN+rVV10's static polarisabilities and the far atoms' potentials.", "lab_check_and_known_error": "This kind missed its lab check for levels, sites and ionisation energies, and passed it for the type of doping. The levels were measured by tunnelling in Mo and W dichalcogenides on substrates, while these sheets are free, and are themselves uncertain by 0.1 to 0.35 eV. With spin–orbit shifts added, HSE06's one-electron levels missed 21 measured depths by 0.30 eV on average (14% of the gap, against a mark of 10%), mostly by being shallower, and ordered 87% of clearly different pairs rightly. Its charge transition levels missed 12 by 0.29 eV (15%), the screened hybrid's by 0.27 (14%), and both ordered only 55% rightly. HSE06 had the measured type of doping in 24 of 26 cases, and the site, shape or spin in 10 of 14, some of them measured on thicker crystals, and two hosts' ionisation energies missed by 3% on average. Before doubtful measurements were set aside those were 25 of 29, 10 of 15 and, for three hosts, 6%. No formation energy was checked against a measurement. In r²SCAN+rVV10, and mostly in Mo and W dichalcogenides, a cell about twice as large moved formation energies and levels by 0.02 eV on average (under 1% of the mean energy or gap), though a shallow carrier's can move by 0.2. In that functional VASP repeated 49 formation energies to 0.02 eV on average (0.7% of their mean size), and 99 levels to under 0.01 eV (0.3% of the gap). In 59 cases from across this kind, a search with three times the starts found an HSE06 state that was over 0.1 eV lower (4% of a typical gap) at 10 of 195 charges, by up to 0.85 eV, though at none in a Mo or W dichalcogenide.", "definitions": "A defect counts as named while its guests stay near their sites and no other atom leaves its own by most of a bond. Other defects of the same atoms, such as swaps, weren't searched in full. Charge transition levels are thermodynamic, between the lowest shapes and spins found at each charge, and include the weakly screened energy of charging a sheet in vacuum. Of the band gaps, only the screened hybrid's and G₀W₀'s have that energy too, so a level just beyond another method's edge (a negative depth) can be inside a free sheet's gap. The screened hybrid's depths can be a few tenths of an eV too large, as its gap is mostly wider than G₀W₀'s and lacks spin–orbit coupling. A substrate or a dielectric would narrow the gap, and make donors and acceptors shallower. A carrier spreads over the cell if its mean weight on the outer half of the atoms is over 60% of that on all. A charge that is only such a carrier isn't counted, and a method that doesn't hold a charge has no value for its levels. A defect that is positive at mid-gap acts as a donor, and one that is negative as an acceptor, while a neutral one may still be a deep trap. There two charges are given where a level lies within 0.1 eV, and a neutral defect's spread carrier counts as given up. The screening length is 2π times the in-plane polarisability. One-electron levels are Kohn–Sham eigenvalues above that method's valence band, aligned by the far atoms with no charge correction. They're among the ten bands on either side of the last filled one, less those that spread over the cell. Without spin or spin–orbit coupling each holds two electrons. HSE06's solid reservoirs have r²SCAN+rVV10's cells, which are scaled to its own minimum unless they hold layers, chains or molecules. In a limit that is rich in one of the host's elements, the monolayer sets the other's, and no further compound is considered. A method in which the monolayer is unstable against its elements has no such limits. Heights count from the bent sheet, and nearest atoms are in Å from the defect's middle, with z along the normal. Moments are Hirshfeld's. A small v is a vacancy.", "notes": ["At the charge +2, r²SCAN+rVV10 didn't hold a further hole at the defect.", "At the charge -2, r²SCAN+rVV10 didn't hold a further electron at the defect."], "host_values": {"lattice_constants_Å": {"HSE06": [3.096], "r²SCAN+rVV10": [3.107], "rev-vdW-DF2": [3.11]}, "bonds_in_HSE06_Å": {"W–S": [2.39]}, "band_gap_eV": {"HSE06": 2.55, "screened hybrid": 3.12, "r²SCAN+rVV10": 2.11, "rev-vdW-DF2": 1.87, "r²SCAN+rVV10 with spin–orbit coupling": 1.76}, "valence_band_from_the_vacuum_eV": {"HSE06": -6.03, "screened hybrid": -6.36, "r²SCAN+rVV10": -5.87, "rev-vdW-DF2": -5.84, "r²SCAN+rVV10 with spin–orbit coupling": -5.65}, "static_screening_length_in_r²SCAN+rVV10_Å": 36.9, "formation_energy_eV_per_formula_unit": {"HSE06": -2.7, "r²SCAN+rVV10": -2.5, "rev-vdW-DF2": -2.45}}, "formation_energy_when_neutral_eV": {"from H₂ gas": {"HSE06": 1.97, "r²SCAN+rVV10": 1.9, "rev-vdW-DF2": 1.89}}, "energy_released_as_the_free_neutral_atom_joins_the_sheet_eV": {"HSE06": 0.29, "r²SCAN+rVV10": 0.43, "rev-vdW-DF2": 0.54}, "charge_with_the_Fermi_level_at_mid_gap": {"HSE06": "+1 or 0", "screened hybrid": "0", "r²SCAN+rVV10": "0", "rev-vdW-DF2": "0"}, "charges_stable_within_the_gap": {"HSE06": [1, 0, -1], "screened hybrid": [1, 0, -1]}, "charge_transition_levels": [{"transition": "(+1/0)", "caution": "Some of these results are doubtful; see the notes after them.", "from_the_vacuum_eV": {"HSE06": -4.84, "screened hybrid": -4.92, "r²SCAN+rVV10": -4.93, "rev-vdW-DF2": -5.03, "r²SCAN+rVV10 with spin–orbit coupling": -4.94}, "above_the_valence_band_eV": {"HSE06": 1.19, "screened hybrid": 1.44, "r²SCAN+rVV10": 0.94, "rev-vdW-DF2": 0.81, "r²SCAN+rVV10 with spin–orbit coupling": 0.71}, "below_the_conduction_band_eV": {"HSE06": 1.36, "screened hybrid": 1.68, "r²SCAN+rVV10": 1.17, "rev-vdW-DF2": 1.06, "r²SCAN+rVV10 with spin–orbit coupling": 1.05}, "notes_on_the_results": {"caution": ["At the charge +1 the same atoms were 0.3 eV lower as another defect, in r²SCAN+rVV10's rough search, which isn't counted."]}}, {"transition": "(0/-1)", "from_the_vacuum_eV": {"HSE06": -3.97, "screened hybrid": -4.01, "r²SCAN+rVV10": -4.05, "rev-vdW-DF2": -4.25, "r²SCAN+rVV10 with spin–orbit coupling": -4.06}, "above_the_valence_band_eV": {"HSE06": 2.06, "screened hybrid": 2.35, "r²SCAN+rVV10": 1.82, "rev-vdW-DF2": 1.59, "r²SCAN+rVV10 with spin–orbit coupling": 1.59}, "below_the_conduction_band_eV": {"HSE06": 0.49, "screened hybrid": 0.77, "r²SCAN+rVV10": 0.29, "rev-vdW-DF2": 0.28, "r²SCAN+rVV10 with spin–orbit coupling": 0.17}}], "agreement_of_the_methods": "HSE06, r²SCAN+rVV10 and rev-vdW-DF2 agree on the sign of the formation energy from the elements, and span 0.08 eV, or 4% of the largest. HSE06, screened hybrid, r²SCAN+rVV10 and rev-vdW-DF2 agree on its charge at mid-gap, though a level lies close to there. From the vacuum, the 4 functionals' (+1/0) levels span 0.19 eV, or 7% of HSE06's gap. From the vacuum, the 4 functionals' (0/-1) levels span 0.28 eV, or 11% of HSE06's gap.", "states": [{"charge": 1, "method": "HSE06", "net_spin_μB": 0, "structure": "One H lies 1.26 Å beyond the sheet's outer plane of atoms, in line with a site of S along the normal, with 1 S at 1.35 Å.", "Bader_charges_e": ["H +0.12"], "one_electron_levels_in_the_gap_eV": {"HSE06": ["2.24: empty, 49% on S, 41% on W, 10% on H"], "r²SCAN+rVV10 with spin–orbit coupling": ["1.54 (×2): empty"]}, "charge_correction_eV": 0.87, "nearest_atoms": ["H 0.00 0.00 2.84", "S 0.00 0.00 1.49", "S -3.12 0.00 1.60", "S -1.56 -2.70 1.60", "S -1.55 2.71 1.60", "S 1.57 -2.70 1.60", "S 1.56 2.71 1.60", "S 3.13 0.00 1.60", "W -1.58 0.92 0.02", "W 0.00 -1.83 0.02", "W 1.59 0.92 0.02"]}, {"charge": 0, "method": "HSE06", "net_spin_μB": 1, "structure": "One H lies 1.10 Å beyond the sheet's outer plane of atoms, leaning from its nearest atom, with 1 S at 1.41 Å.", "largest_moments_μB": ["W 0.47", "S 0.14", "H 0.11"], "Bader_charges_e": ["H +0.02"], "one_electron_levels_in_the_gap_eV": {"HSE06": ["0.78: up, filled, 49% on W, 39% on S, 12% on H", "1.97: down, empty, 48% on W, 41% on S, 11% on H"], "r²SCAN+rVV10 with spin–orbit coupling": ["0.62: filled", "1.32: empty"]}, "nearest_atoms": ["H 0.00 0.00 2.71", "S -0.90 0.52 1.76", "S 2.14 0.57 1.61", "S 0.58 -2.13 1.61", "W 0.56 1.45 0.06", "W -0.98 -1.21 0.06", "S -2.55 -2.12 1.61", "S 0.56 3.27 1.61", "W 2.12 -1.22 0.03"]}, {"charge": -1, "method": "HSE06", "net_spin_μB": 0, "structure": "One H lies 1.14 Å beyond the sheet's outer plane of atoms, leaning from its nearest atom, with 1 S at 1.43 Å.", "Bader_charges_e": ["H -0.07"], "one_electron_levels_in_the_gap_eV": {"HSE06": ["1.33: filled, 52% on W, 38% on S, 10% on H"], "r²SCAN+rVV10 with spin–orbit coupling": ["1.08 (×2): filled"]}, "charge_correction_eV": 0.81, "nearest_atoms": ["H 0.00 0.00 2.76", "S -0.97 0.56 1.86", "S 2.01 0.64 1.63", "S 0.45 -2.06 1.63", "W 0.40 1.50 0.09", "W -1.10 -1.10 0.09", "W 1.99 -1.15 0.05", "S 0.41 3.35 1.61", "S -2.69 -2.03 1.61"]}], "lowest_neutral_shapes_of_the_search": [{"method": "r²SCAN+rVV10, roughly, in the small cell", "above_the_lowest_eV": 0.0, "net_spin_μB": 1, "structure": "One H lies 1.11 Å beyond the sheet's outer plane of atoms, leaning from its nearest atom, with 1 S at 1.43 Å."}, {"method": "r²SCAN+rVV10, roughly, in the small cell", "above_the_lowest_eV": 0.32, "net_spin_μB": 1, "structure": "One H lies 1.63 Å beyond the sheet's outer plane of atoms, in a hollow, with 3 S at 2.38 (×2) and 2.50 Å and 1 W at 3.62 Å. No covalent bond's length joins the H to the sheet."}, {"method": "r²SCAN+rVV10, roughly, in the small cell", "above_the_lowest_eV": 0.47, "net_spin_μB": 1, "structure": "One H lies 0.54 Å beyond the sheet's outer plane of atoms, leaning from its nearest atom, with 1 S at 1.35 Å. Of the host's atoms, these have drawn apart: S–W from 2.39 to 2.98 Å."}], "run_times": ["r²SCAN+rVV10 single point in our DFT code (48 atoms): 15 s on 4 vCPUs (AMD EPYC).", "r²SCAN+rVV10 rough relaxations of the search, up to eight in turn, in our DFT code, 17 runs (49 atoms): 131 to 3,534 s each on 4 vCPUs (AMD EPYC, Intel Xeon).", "relaxations with a learned potential, and not DFT (49 atoms): 25 s on one shared H100.", "relaxations with the learned potential PET-MAD, and not DFT (49 atoms): 72 s on 16 vCPUs (Intel Xeon).", "r²SCAN+rVV10 single point in our DFT code, 5 runs (108 to 109 atoms): 40 to 146 s each on 16 vCPUs (AMD EPYC, AMD EPYC 9755, Intel Xeon).", "r²SCAN+rVV10 relaxation in our DFT code, 10 runs (109 atoms): 39 to 631 s each on 16 vCPUs (AMD EPYC, AMD EPYC 9755, Intel Xeon).", "HSE06 single point in our DFT code (108 atoms): 150 s on 16 vCPUs (AMD EPYC).", "HSE06 relaxation in our DFT code, 7 runs (109 atoms): 13 to 27 s each on one H100.", "HSE06 search for a lower electronic state in our DFT code, 3 runs (109 atoms): 35 to 50 s each on one H100.", "r²SCAN+rVV10 search for a lower electronic state in our DFT code, 3 runs (109 atoms): 218 to 380 s each on 16 vCPUs (AMD EPYC, Intel Xeon).", "screened hybrid single point in our DFT code (108 atoms): 30 s on one H100.", "screened hybrid single point with a search for a lower electronic state in our DFT code, 3 runs (109 atoms): 34 to 85 s each on one H100.", "rev-vdW-DF2 single point in our DFT code (108 atoms): 76 s on 16 vCPUs (Intel Xeon).", "rev-vdW-DF2 relaxation with a search for a lower electronic state in our DFT code, 3 runs (109 atoms): 99 to 929 s each on 16 vCPUs (Intel Xeon).", "r²SCAN+rVV10 spin–orbit single point in our DFT code (108 atoms): 12 s on one H100.", "r²SCAN+rVV10 spin–orbit single point with a search for a lower electronic state in our DFT code, 3 runs (109 atoms): 20 to 31 s each on one H100."]}